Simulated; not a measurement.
{"reaction": "SnH2I2 → SnH2I + I", "what": "Loss of I from dihydridodiiodotin as a radical, in the gas", "about": "Each species is calculated as one uncharged molecule in vacuum, in its lowest form found, whatever its form in a real solid, liquid or vapour. Molecules are chosen to fill series, and some have never been made.", "series": ["Loss of I from MH2I2 as a radical, in the gas", "Loss of X from SnH2X2 as a radical, in the gas", "Loss of I from SnIₙH₄₋ₙ as a radical, in the gas"], "method": {"program": "The DFT code, in Gaussian basis sets, with all electrons and scalar relativity (X2C).", "structures": "Shapes, conformers and spins were searched with the learned potential OrbMol-v2. The lowest few of each spin were then relaxed in PBE0-D3(BJ), which also gave the harmonic vibrations. That used x2c-TZVPPall on C and H, and the energies' basis on other atoms.", "energies": "Single points on those structures, each with a search for lower electronic states, in x2c-TZVPPall (quadruple zeta from K on) with added diffuse functions, and with no counterpoise correction. Open shells are unrestricted, and so is a singlet where that lowers it. Each species has the spin that is lowest in ωB97M-V, which is the main method. ωB97M(2) is a double hybrid.", "CCSD(T)": "On restricted Hartree–Fock orbitals, in x2c-TZVPPall, plus MP2's change on going to x2c-QZVPPall with added diffuse functions. Hf to Hg instead have cc-pwCVTZ-PP and cc-pwCVQZ-PP, with core potentials. The valence is correlated, with any shells just under it, and the rest is frozen. It isn't extrapolated to a complete basis.", "thermal_terms": "An ideal gas at 1 bar, of rigid rotors with PBE0-D3(BJ)'s unscaled harmonic vibrations. The entropy of modes under about 100 cm⁻¹ is damped by Grimme's formula. Only one conformer counts, so entropies and free energies of floppy molecules are rough. All the methods share these terms, and the spin–orbit shift.", "charges_and_bond_orders": "Intrinsic charges and spin populations come from the DFT code's own form of intrinsic atomic orbitals, and bond orders are Wiberg–Mayer indices in similar orbitals.", "spin_orbit_coupling": "Its shift is that of self-consistent two-component PBE0, in a triple-zeta basis with spin–orbit core potentials on heavy atoms. A light degenerate radical has its first-order lowering instead, and a free F, Cl or Br atom has its hydride's shift plus that lowering (an atom's from the DFT code's built-in PBE atom)."}, "check_against_measurements": "On 36 measured main-group bond enthalpies (nearly all to H, halogens or alkyls, and none of them to Ga or In), ωB97M-V is off by a mean of 10 kJ/mol (3.1%), and passes the marks that were set beforehand. Its changes between like molecules are 18% off, and 40 of the 40 clear ones have the right sign. The other methods' mean errors are PBE0-D3(BJ) 4.7% on 39, r²SCAN-D4 5.4% on 39, ωB97M(2) 3.3%, CCSD(T) 3.3% on 38. Cases that the two ωB97M functionals were probably fitted to don't count for those.", "check_of_the_search": "Of 139 random reactions that were searched again, with 2.5 times the effort and other random starts, 0 of 263 species and 2 of 32 saddles came out over 4 kJ/mol lower. The largest fall in a barrier was 41 kJ/mol (13%). The reaction enthalpies moved by a mean of 0.1 kJ/mol (0.04%). That leaves out 1 whose repeat hadn't ended.", "products_less_reactants": {"enthalpy_at_298_K_kJ_per_mol": {"ωB97M-V": 247.0, "PBE0-D3(BJ)": 256.6, "r²SCAN-D4": 249.0, "ωB97M(2)": 262.6, "CCSD(T)": 258.3}, "agreement": "The 5 values agree on its sign. They span 16 kJ/mol, or 6% of ωB97M-V's.", "its_parts_kJ_per_mol": {"ωB97M-V electronic energy": 282.5, "spin–orbit shift": -31.5, "PBE0-D3(BJ) zero-point energy": -6.0, "heating to 298 K": 2.0}, "PBE0-D3(BJ)_entropy_at_298_K_J_per_mol_K": 137, "ωB97M-V_Gibbs_energy_at_1_bar_kJ_per_mol": {"298 K": 206, "500 K": 178, "700 K": 149}, "D3(BJ)_dispersion's_part_of_PBE0's_value_kJ_per_mol": 7.7}, "the_broken_bond_in_PBE0-D3(BJ)": {"ligand": "I", "distances_Å": {"Sn–I": 2.676}, "bond_order": 0.95, "relaxed_force_constant_N_per_m": 157, "ligand's_intrinsic_charge_e": -0.22, "ligand's_Bader_charge_e": -0.4, "electronic_energy_to_part_the_unrelaxed_fragments_kJ_per_mol": 293, "their_relaxation_afterwards_kJ_per_mol": {"the rest": -2, "the ligand": 0}}, "ceilings_on_the_rate": {"method": "A rough ceiling, as no path was searched: the equilibrium constant, times the rate at which the two products would rejoin if every collision of hard spheres 5 Å across did so, and at most kT/h. A barrier to rejoining, a change of spin or the need to line up makes the real rate lower, perhaps by powers of ten. It's the forward rate alone, in the high-pressure limit, so a small molecule at a reactor's pressure can be far slower, and a surface far faster. The rates aren't checked against measurements, and an error of 10 kJ/mol changes one 8-fold at 300 °C. The methods share their entropies, whose error can be tenfold too, and isn't in the spread.", "200 °C": {"log10_of_the_rate_per_s": {"ωB97M-V": -10.4, "PBE0-D3(BJ)": -11.5, "r²SCAN-D4": -10.6, "ωB97M(2)": -12.1, "CCSD(T)": -11.6}, "spread_across_methods_in_powers_of_ten": 1.7, "in_ωB97M-V": {"set_by": "the products' parting", "ΔH_kJ_per_mol": 247, "log10_of_the_prefactor_of_exp(−ΔH/RT)_per_s": 16.8}}, "300 °C": {"log10_of_the_rate_per_s": {"ωB97M-V": -5.7, "PBE0-D3(BJ)": -6.5, "r²SCAN-D4": -5.8, "ωB97M(2)": -7.1, "CCSD(T)": -6.7}, "spread_across_methods_in_powers_of_ten": 1.4, "in_ωB97M-V": {"set_by": "the products' parting", "ΔH_kJ_per_mol": 247, "log10_of_the_prefactor_of_exp(−ΔH/RT)_per_s": 16.8}}, "400 °C": {"log10_of_the_rate_per_s": {"ωB97M-V": -2.3, "PBE0-D3(BJ)": -3.1, "r²SCAN-D4": -2.5, "ωB97M(2)": -3.5, "CCSD(T)": -3.2}, "spread_across_methods_in_powers_of_ten": 1.2, "in_ωB97M-V": {"set_by": "the products' parting", "ΔH_kJ_per_mol": 246, "log10_of_the_prefactor_of_exp(−ΔH/RT)_per_s": 16.8}}}, "species": [{"species": "SnH2I2", "name": "dihydridodiiodotin", "formula": "H2I2Sn", "spin": "singlet", "starts_relaxed": {"by the learned potential": 16, "by DFT, until clearly higher": 3}, "in_PBE0-D3(BJ)": {"bonds_to_the_centre": [{"ligand": "H", "count": 2, "distances_Å": {"Sn–H": 1.702}, "bond_order": 0.9, "relaxed_force_constant_N_per_m": 224, "ligand's_intrinsic_charge_e": -0.12}, {"ligand": "I", "count": 2, "distances_Å": {"Sn–I": 2.676}, "bond_order": 0.95, "relaxed_force_constant_N_per_m": 157, "ligand's_intrinsic_charge_e": -0.22}], "angles_degrees": {"H–Sn–H": [115], "H–Sn–I": [108], "I–Sn–I": [109]}, "centre's_charge_e": {"intrinsic": 0.66, "Bader": 1.4}, "dipole_moment_D": 1.67, "highest_filled_level_eV": -7.7, "orbital_gap_eV": 5.56, "zero_point_energy_kJ_per_mol": 39.1, "entropy_at_298_K_J_per_mol_K": 350, "strongest_harmonic_infrared_bands_[cm⁻¹,km/mol]": [[218, 36], [603, 215], [674, 116], [1952, 82], [1966, 90]], "atoms_Å": "Sn 0.000 0.000 0.000; H 0.394 -1.646 0.180; H 0.048 0.588 -1.596; I 1.718 1.432 1.469; I -2.470 0.377 0.955"}}, {"species": "SnH2I", "name": "dihydridoiodotin", "formula": "H2ISn", "spin": "doublet", "⟨S²⟩_in_ωB97M-V": 0.753, "starts_relaxed": {"by the learned potential": 16, "by DFT, until clearly higher": 3}, "in_PBE0-D3(BJ)": {"bonds_to_the_centre": [{"ligand": "H", "count": 2, "distances_Å": {"Sn–H": 1.725}, "bond_order": 0.93, "relaxed_force_constant_N_per_m": 200, "ligand's_intrinsic_charge_e": -0.12}, {"ligand": "I", "count": 1, "distances_Å": {"Sn–I": 2.694}, "bond_order": 1.05, "relaxed_force_constant_N_per_m": 148, "ligand's_intrinsic_charge_e": -0.21}], "angles_degrees": {"H–Sn–H": [110], "H–Sn–I": [106]}, "centre's_charge_e": {"intrinsic": 0.45, "Bader": 1.04}, "centre's_intrinsic_spin_population": 0.77, "dipole_moment_D": 1.83, "highest_filled_level_eV": -6.44, "orbital_gap_eV": 2.76, "zero_point_energy_kJ_per_mol": 33.1, "entropy_at_298_K_J_per_mol_K": 306, "strongest_harmonic_infrared_bands_[cm⁻¹,km/mol]": [[202, 15], [516, 53], [676, 89], [1828, 107], [1872, 181]], "atoms_Å": "Sn 0.000 0.000 0.000; H 1.280 -0.945 -0.665; H 0.503 1.638 0.197; I -0.448 -0.964 2.475"}}, {"species": "I", "name": "iodine atom", "formula": "I", "smiles": "[I]", "spin": "doublet", "⟨S²⟩_in_ωB97M-V": 0.753}], "run_times": ["search over shapes, conformers and spins, with the learned potential OrbMol-v2, 2 runs (4 to 5 atoms): 15 to 16 s each on 4 vCPUs (AMD EPYC).", "PBE0-D3(BJ) relaxations and vibrations, in the DFT code, 3 runs (1 to 5 atoms): 6 to 465 s each on 4 vCPUs (AMD EPYC).", "single points in four functionals, with PBE0's charges and bond orders, in the DFT code, 3 runs (1 to 5 atoms): 7 to 109 s each on 4 vCPUs (AMD EPYC).", "PBE0 single points without and with spin–orbit coupling, in the DFT code, 3 runs (1 to 5 atoms): 4 to 16 s each on 4 vCPUs (AMD EPYC).", "CCSD(T) in a triple-zeta basis, and MP2 in a quadruple-zeta one, in the DFT code (5 atoms): 25 s on 16 vCPUs (AMD EPYC).", "CCSD(T) in a triple-zeta basis, and MP2 in a quadruple-zeta one, in the DFT code (4 atoms): 34 s on 8 vCPUs (AMD EPYC).", "CCSD(T) in a triple-zeta basis, and MP2 in a quadruple-zeta one, in the DFT code (1 atoms): 5 s on 4 vCPUs (AMD EPYC).", "PBE0-D3(BJ) single points of the two unrelaxed fragments, in the DFT code (4 atoms): 8 s on 4 vCPUs (AMD EPYC)."]}